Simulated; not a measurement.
{"formula": "BiMgTeO6", "space_group": "P-31c", "property": "optical response and colour of a metal", "method": {"name": "r²SCAN", "program": "dft", "known_error": "In our tests on 21 metals, its reflectance near 633 nm missed the measured one by 4 percentage points in the median, but by 19 to 28 in copper, TiN and AuAl₂, and in an earlier test by 38 in VN."}, "notes": ["The spectrum is that of independent particles, without local fields or spin–orbit coupling. The free electrons' damping isn't calculated, but taken as 0.1 eV. The transitions between bands are smeared by 0.1 eV, and their lifetimes, which would smooth peaks and dips, are left out.", "A reflectance is a flat surface's at normal incidence, and the colour is that of its mirror reflection in daylight. They and ε are means over polarisations. The film is free-standing and has that mean ε, and the sunlight is AM1.5G. The sphere is far smaller than the wavelength, and a value for a range is a mean over photon energy. The dip is the lowest clear local minimum from 390 to 750 nm, and its place is only rough.", "The lowest plasmon is taken as the first energy at which ε₁ rises through zero with an ε₂ under 2, or under 5 if that zero is sharp. The strongest peak of energy loss can lie far higher. Over 8 eV ε₁ often grazes zero, so the plasmon can be many eV wide, and another zero could have counted. Its energy hasn't been tested against measurement.", "The remaining notes are on the crystal's structure and ground state.", "By the formula's charges, its Bi or Te has a partly filled s shell, so in the real crystal those ions may split into two valences and open a gap. In our tests BaBiO₃, SrBiO₃ and BiO₂ were metals with one Bi site, but had gaps in lower forms with two."], "values": {"unscreened_plasma_energy_of_free_electrons_eV": 2.62, "least_unscreened_plasma_energy_over_polarisations_eV": 2.39, "polarisation_of_plasmon_and_onset": "along c", "lowest_plasmon_eV": 18.12, "interband_onset_eV": 1.07, "reflectance_percent": {"450 nm": 18, "550 nm": 17, "633 nm": 13, "650 nm": 13}, "permittivity_at_633_nm": {"ε1": 3.8, "ε2": 1.8}, "dip_in_reflectance": {"wavelength_nm": 390, "reflectance_percent": 7}, "interband_ε2": {"0.5 eV": 0.01, "0.75 eV": 0.0, "1 eV": 0.24, "1.25 eV": 1.3, "1.5 eV": 1.7, "2 eV": 1.8, "3 eV": 2.2, "5 eV": 0.97}, "colour_CIELAB": {"L*": 48, "a*": -6, "b*": -2, "C*": 6}, "sunlight_absorbed_by_an_opaque_piece_percent": 77, "daylight_through_a_10_nm_film_percent": 74, "width_of_hyperbolic_range_eV": 0.0, "absorption_of_a_small_sphere_in_water_um2_per_um3": {"400 to 700 nm": 13, "700 to 1350 nm": 10}, "mean_interband_ε2_from_800_to_2500_nm": 0.63}, "structure": {"cell": {"a": 5.231, "c": 9.376}, "sites": [["Bi", "2b", 0, 0, 0], ["Mg", "2c", "1/3", "2/3", 0.25], ["Te", "2d", "2/3", "1/3", 0.25], ["O", "12i", 0.0186, 0.3667, 0.6368]], "relaxed_in": "r²SCAN", "starting_structure": "a calculated one from the Alexandria database"}, "ground_state": {"method": "r²SCAN", "program": "dft", "energy_above_hull_meV_per_atom": 57, "magnetic_order": "none"}, "notes_on_the_results": {"notes": ["The free electrons' plasma energy is 2.62 eV (2.4 across c and 3.0 along c). The plasmon is given for light polarised along c, where the crystal conducts best. That polarisation's ε₁ first rises through zero at 1.32 eV, but with an ε₂ of 2.4 that is too damped to count as a plasmon. With such a loss a zero counts only if its width is under a fifth of its energy, and this one's width is more than that energy. The lowest zero that is sharp, or has little loss, is the plasmon at 18.12 eV. By axis, the lowest plasmons are: 0.98 eV across c and none under 8 eV (a zero at 1.32 eV is too damped) along c.", "Up to 8 eV, the mean ε₂ of the transitions between bands has local peaks of 3.5 at 2.7 eV, 2.3 at 4.0 eV and 4.0 at 5.8 eV. For light polarised along c, the ε₂ of the transitions between bands first reaches 1 at 1.07 eV. A clear window, in which it stays under 1 just above the plasmon, is looked for only where the plasmon lies under 5 eV.", "At 633 nm, depending on the polarisation, it reflects 14% across c and 12% along c, a contrast of 2 points.", "Between 0.5 and 5 eV, a small sphere of it in water absorbs with its most prominent peak at 0.80 eV, where its cross-section for each volume is 54 μm² per μm³ and ε is −3.5 + 1.1i for the polarisation that absorbs most. The sphere's plasmon needs ε₁ near −3.5 and a small ε₂.", "From 0.99 eV to 1.31 eV, ε₁ is negative for one polarisation and positive for another. But to count as hyperbolic it has to be larger in size than ε₂ in both, and no such range is 0.05 eV wide. Within that stretch it comes nearest at 1.04 eV, where ε is 0.76 + 0.74i across c and −1.7 + 1.5i along c."]}, "run_times": {"this_property": ["r²SCAN single point with independent-particle optics (18 atoms, 324 k-points, 71 empty bands): 38 min on 4 vCPUs (AMD EPYC)."]}}